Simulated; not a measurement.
{"formula": "CdIn2O4", "space_group": "Fd-3m", "property": "relaxed structure and ground state", "method": {"name": "r²SCAN0", "program": "dft", "in_general": "The crystal is relaxed with density functional theory in a plane-wave PAW code, using r²SCAN0, a hybrid of r²SCAN with a quarter of exact exchange, with spin. DFT starts from a learned potential's guess (PET-MAD or PET-OMat) where that lies near the starting structure, and from the starting structure too where the guess goes far. A few collinear magnetic orders are tried wherever a moment survives, and the relaxation keeps the starting symmetry unless such an order lowers it. All this is at 0 K, for perfectly ordered crystals, without zero-point energy, spin–orbit coupling, a Hubbard U or long-range dispersion forces. Here r²SCAN relaxes each crystal first and searches its magnetic orders. r²SCAN0 then relaxes it again on a coarser k-mesh, and its energy is corrected to the usual mesh by the change that r²SCAN shows between the two. In HSE06, where we tested it, that leaves an error of about 2 meV per atom in an insulator, and up to 20 in a metal. Where both functionals give a crystal no moments and a gap of over 0.15 eV, and r²SCAN shows that the coarser mesh displaces its structure, that is corrected in the same way.", "caveats": ["r²SCAN0 is meant for wide gaps. In our tests, those that it put under 5 eV were 0.8 eV too wide on average.", "It is calculated as a normal spinel, with all the Cd on the tetrahedral sites. Real samples can be partly inverted."]}, "values": {"volume_Å3_per_atom": 13.59, "density_g_per_cm3": 7.09, "formation_energy_eV_per_atom": -1.704, "band_gap_eV": 3.68, "least_direct_gap_eV": 3.76, "magnetic_order": "none"}, "structure": {"origin_choice": 2, "cell": {"a": 9.131}, "sites": [["Cd", "8a", 0.125, 0.125, 0.125], ["In", "16d", 0.5, 0.5, 0.5], ["O", "32e", 0.2633, 0.2633, 0.2633]], "relaxed_in": "r²SCAN0", "starting_structure": "a measured one from the Crystallography Open Database", "before_relaxation": {"space_group": "Fd-3m", "origin_choice": 2, "cell": {"a": 9.166}, "sites": [["Cd", "8a", 0.125, 0.125, 0.125], ["In", "16d", 0.5, 0.5, 0.5], ["O", "32e", 0.26, 0.26, 0.26]]}}, "measured": ["Measured at an unlisted temperature: a = 9.166 Å (Zeitschrift für Kristallographie 140, 410, 1974; COD 8104161). The relaxed volume is 1.1% smaller. In the measured cell, the relaxed fractional coordinates put every atom within 0.06 Å of its measured place."], "notes_on_the_results": {"notes": ["Relaxed CdIn₂O₄: space group Fd-3m, 14 atoms in the primitive cell, 13.59 Å³ per atom, 7.09 g/cm³", "Neighbours: Cd has 4 O at 2.19 Å [CdO₄ tetrahedron]. In has 6 O at 2.17 Å [InO₆ octahedron, angles 83 to 97°]. O has 3 In at 2.17 Å and 1 Cd at 2.19 Å. The shortest In–In distance is 3.23 Å, Cd–In 3.79 Å and Cd–Cd 3.95 Å.", "Formation energy: −1.704 eV per atom, from hcp Cd (space group P6_3/mmc), tetragonal In (space group I4/mmm) and O₂ molecules.", "Magnetism: no moments.", "r²SCAN had relaxed the crystal to 13.91 Å³ per atom.", "Band gap (r²SCAN0): 3.68 eV, indirect, from L to Γ. The least direct gap is 3.76 eV, at Γ. On this structure r²SCAN's gap is 1.67 eV, and its least direct gap is 1.73 eV. r²SCAN0 is meant for wide gaps. In our tests, those that it put under 5 eV were 0.8 eV too wide on average."]}, "run_times": {"this_calculation": ["r²SCAN single point, 4 runs (14 atoms): from 6 s (4×4×4 k-mesh, spin-polarised) to 10 s (6×6×6 k-mesh) on 4 vCPUs, summing to 31 s.", "r²SCAN relaxation (14 atoms, 4×4×4 k-mesh, 5 steps): 9 s on 4 vCPUs (Intel Xeon Platinum 8488C).", "r²SCAN0 relaxation (14 atoms, 3×3×3 k-mesh, 5 steps): 22 s on 16 vCPUs (AMD EPYC).", "r²SCAN single point with band energies, 2 runs (14 atoms, 4×4×4 k-mesh): 10 s (bands at 16 k-points) and 14 s (bands at 32 k-points) on 4 vCPUs (Intel Xeon).", "r²SCAN0 single point (14 atoms, 4×4×4 k-mesh): 23 s on 16 vCPUs (Intel Xeon).", "Together these used 16 vCPU-minutes."]}}